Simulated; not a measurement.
{"formula": "GdP5", "space_group": "P2_1/m", "property": "altermagnetism and spin splitting", "method": {"name": "r²SCAN", "program": "dft", "known_error": "Its classing of a given order agreed with a second analysis for all 137 antiferromagnets in our tests, so it is as sure as the calculated order and structure."}, "notes": ["These values belong to the calculated collinear order, which may well not be the real one, and another order would have others.", "In the calculated order, spins are opposed in all of the Gd–Gd pairs at 4.99 Å and in none at 5.01 Å. The real crystal's pattern can be another.", "The remaining notes are on the crystal's structure and ground state.", "r²SCAN can choose the wrong magnetic order, or give one to a crystal that really has none."], "caution": "The crystal's structure or ground state is in some doubt; see the notes after the results.", "values": {"is_altermagnet": false, "largest_spin_moment_within_a_sphere_μB": 7.04}, "structure": {"cell": {"a": 4.987, "b": 9.468, "c": 5.395, "beta": 102.36}, "sites": [["Gd", "2e", 0.0059, 0.25, 0.3493], ["P", "2e", 0.2844, 0.25, 0.898], ["P", "4f", 0.2897, 0.5298, 0.4025], ["P", "4f", 0.3844, 0.5914, 0.0454]], "relaxed_in": "r²SCAN", "starting_structure": "a measured one from the Crystallography Open Database"}, "ground_state": {"method": "r²SCAN", "program": "dft", "energy_above_hull_meV_per_atom": 0, "magnetic_order": "antiferromagnetic"}, "notes_on_the_results": {"notes": ["It isn't an altermagnet, since a translation takes one spin's atoms to the other's, which makes the two spins' bands the same at every k-point. None of the orders that were searched is one.", "The remaining notes are on the crystal's structure and ground state.", "In r²SCAN, a gap as narrow as this crystal's is often half the real one, or less."]}}